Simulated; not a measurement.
{"step": "Ga• + H₂O → Ga–OH + H", "site": "a dangling bond on Ga, backed by three N", "place": "0.7 Å into the GaN from interface 2, GaN(1-100) under SiO₂", "stack": "SiO₂ on GaN(1-100)", "series": ["a molecule that passivates one dangling bond and frees an H atom (at H163, a dangling bond on Ga, backed by three N) in a stack of SiO₂ on GaN(1-100), by the molecule"], "model": "The clean cell has 269 atoms and is 12.7 × 10.4 Å in the plane. It repeats 13 Å of GaN and 12 Å of amorphous SiO₂, with no vacuum. In the plane the GaN has r²SCAN's lattice constant (a = 3.184 Å). The film is one small, fully bonded network of about 2.2 g/cm³, which stands in for the glass. Each face has seven Ga–O and seven N–Si bonds to the film. The cell is one of 48 networks that were annealed by switching bonds under a model of springs, with four H atoms on chosen sorts of site. The learned potential PET-MAD relaxed the lowest, and r²SCAN chose among eight for a low energy, a clean gap, a small field in the channel and a usual density. The cell was aged until 47 anneals and pushes with PET-MAD proposed nothing that r²SCAN put 0.01 eV lower. r²SCAN then relaxed its atoms and its period. A real interface has many local structures, and this is only one.", "method": "Plane-wave PAW DFT in our DFT code, with waves that fade out about a cutoff of 510 eV and end at 561, the one k-point (¼, ¼, ¼) and 0.01 eV of Gaussian smearing. A model of springs sketched routes for this step, with its possible partners and the sides from which they meet. A learned potential followed those, and proposed 4 routes. The meta-GGA r²SCAN took a single point at each one's top, and relaxed the ends of each, with all atoms free in a fixed lattice. It ran a climbing-image nudged elastic band of five inner images on 1 of them. The screened hybrid HSE06 then relaxed that route's ends and band again. The values in the double range-separated hybrid HISS and the long-range corrected hybrid LC-ωPBE are single points on HSE06's structures. The values in r²SCAN+rVV10 and the GGA RPBE are single points on r²SCAN's structures. The periodic images of each stage's fitted dipole are removed by this study's own model of layered dielectrics. Every functional's start, top and end were solved with a search for lower electronic states. This is one step at one site of one model, and another mechanism can be lower. The energies have no vibrations, tunnelling or temperature.", "known_errors": "Against 10 measured activation energies of H₂'s reaction with dangling bonds and of the H's loss, with zero-point terms, HSE06 was 0.35 eV off on average (16% of their size). That missed our marks, but beat predicting no change between like cases. The others' mean misses were: HISS 0.36 eV (17%), r²SCAN 0.39 eV (18%). At the Si and Ge of a channel, its barriers counted from H₂ in the gas were on average 0.33 eV too low (21%), and its energies to free an H atom 0.48 eV too high (18%). Some of the measured barriers count from H₂ dissolved in the oxide, which could move that first error by 0.1 eV (6%) either way. Those are all in Si, SiGe, SiC or SiO₂, and no other material's, passivant's or step's energy was checked. In 162 cases drawn at random, a wider search from another seed found a top over 0.1 eV lower in r²SCAN for 11, by up to 1.05 eV (65% of its barrier). In 124 cases, VASP's r²SCAN barrier on the same structures differed by 0.01 eV on average (0.9%). A site alone was relaxed once from the clean stack's structure, with no search for lower forms. ", "notes": ["In HSE06 the end reacted as it relaxed, so it was relaxed again with O270–H272 held apart, at about a learned potential's distance. It is no minimum, and energies that count from it depend on that distance.", "In HSE06 and r²SCAN the program warned that the band's barrier is doubtful.", "In HSE06 and r²SCAN no point of the path is higher than its end, which stands for the top.", "In HSE06, HISS, LC-ωPBE, r²SCAN, r²SCAN+rVV10 and RPBE the start has an electron in the stack's own bands, or on atoms further from the site. Its energy then may depend on this thin cell, so no barrier or reaction energy uses it."], "conventions": "The reaction energy is the end's less the start's. Each is this route's own local minimum, with the reactants or the products side by side, and their lowest form can lie well under it. Atoms keep their numbers in the clean stack, but for added ones and the site's own H, which follow those, and z runs across the layers. Each near atom is given in one periodic image, so a bond may cross the cell's edge. An IAO charge is an atom's charge in our DFT code's intrinsic atomic orbitals.", "bonds_in_HSE06": {"broken": ["O270–H272"]}, "reverse_barrier_eV": {"HSE06": 0.0, "HISS": 0.0, "LC-ωPBE": 0.0, "r²SCAN": 0.0, "r²SCAN+rVV10": 0.0, "RPBE": 0.0}, "eV over the neutral dangling bond alone and H₂O in the gas": {"top": {"HSE06": 1.59, "HISS": 1.52, "LC-ωPBE": 1.45, "r²SCAN": 1.25, "r²SCAN+rVV10": 1.01, "RPBE": 2.14}, "end": {"HSE06": 1.59, "HISS": 1.52, "LC-ωPBE": 1.45, "r²SCAN": 1.25, "r²SCAN+rVV10": 1.01, "RPBE": 2.14}}, "paths": {"HSE06": {"distance_along_it_angstrom": [0.0, 0.08, 0.7, 1.06, 1.37, 1.69, 2.04], "uncorrected_energy_eV": [0.0, 0.0, 0.08, 0.25, 0.57, 1.42, 1.59], "lengths_angstrom": {"O270–H272": [0.97, 0.97, 0.97, 0.97, 0.97, 1.12, 1.53]}}, "r²SCAN": {"distance_along_it_angstrom": [0.0, 0.32, 0.66, 1.04, 1.37, 1.68, 1.99], "uncorrected_energy_eV": [0.0, 0.01, 0.08, 0.24, 0.57, 1.45, 1.59], "lengths_angstrom": {"O270–H272": [0.97, 0.97, 0.97, 0.97, 0.97, 1.16, 1.53]}}}, "hydrogen's_vibrations_in_r²SCAN": {"moving_atoms_with_all_others_held": ["H272"], "harmonic_modes_per_cm": {"start": [416, 1088, 3593], "top": [711, 828, 891], "end": [711, 828, 891]}, "zero_point_energy_to_add_eV": {"barrier": {"H": -0.165, "D": -0.117}, "reverse_barrier": {"H": 0.0, "D": 0.0}, "reaction_energy": {"H": -0.165, "D": -0.117}}}, "electrons_in_HSE06": {"gap of GaN, eV": 3.21, "start": {"iao_charges": {"O270": -0.65, "H271": 0.41, "H272": 0.44, "Ga10": 0.93}, "hirshfeld_spins": {"Ga31": 0.01, "N14": 0.01, "Ga19": 0.01, "N32": 0.01}}, "top": {"iao_charges": {"O270": -0.7, "H271": 0.4, "H272": 0.1, "Ga10": 0.92}, "hirshfeld_spins": {"H272": 0.33, "O270": 0.2, "Ga15": 0.14, "O229": 0.07}, "localised orbitals over the valence edge of GaN": [{"eV": 1.8, "spin": "up", "filling": 1.0, "largest_shares": {"H272": 0.41, "O270": 0.19, "O229": 0.08}}, {"eV": 4.52, "spin": "down", "filling": 0.0, "largest_shares": {"H272": 0.17, "O270": 0.06, "Ga15": 0.05, "N32": 0.04}}]}, "end": {"iao_charges": {"O270": -0.7, "H271": 0.4, "H272": 0.1, "Ga10": 0.92}, "hirshfeld_spins": {"H272": 0.33, "O270": 0.2, "Ga15": 0.14, "O229": 0.07}, "localised orbitals over the valence edge of GaN": [{"eV": 1.8, "spin": "up", "filling": 1.0, "largest_shares": {"H272": 0.41, "O270": 0.19, "O229": 0.08}}, {"eV": 4.52, "spin": "down", "filling": 0.0, "largest_shares": {"H272": 0.17, "O270": 0.06, "Ga15": 0.05, "N32": 0.04}}]}}, "ends_in_HSE06": {"start": [{"atom": "O270", "bonds_angstrom": {"H272": 0.966, "H271": 0.989, "Ga10": 1.953}, "bond_angles_degrees": [113.0, 113.9, 122.2]}, {"atom": "H271", "bonds_angstrom": {"O270": 0.989}}, {"atom": "H272", "bonds_angstrom": {"O270": 0.966}}, {"atom": "Ga10", "bonds_angstrom": {"N28": 1.909, "N32": 1.912, "N12": 1.92, "O270": 1.953}, "bond_angles_degrees": [93.4, 110.4, 110.6, 112.8, 113.1, 114.9]}], "end": [{"atom": "O270", "bonds_angstrom": {"H271": 0.961, "Ga10": 1.839}, "bond_angles_degrees": [120.7]}, {"atom": "H271", "bonds_angstrom": {"O270": 0.961}}, {"atom": "H272", "bonds_angstrom": {}}, {"atom": "Ga10", "bonds_angstrom": {"O270": 1.839, "N28": 1.926, "N32": 1.942, "N12": 1.945}, "bond_angles_degrees": [88.2, 109.6, 111.0, 112.8, 113.3, 119.8]}]}, "near_atoms_in_HSE06_angstrom": {"start": {"H272": [-0.9, 0.01, -0.83], "O270": [-1.66, -0.19, -0.27], "Ga15": [1.63, -0.22, 1.45], "H271": [-2.2, -0.94, -0.6], "Ga10": [-1.57, -0.08, 1.68], "O256": [-0.36, 2.0, -0.67], "O229": [1.75, -1.12, -0.14], "O204": [-0.33, -2.55, -0.57], "N32": [0.02, -0.85, 2.4], "O246": [1.94, 1.37, -1.18], "Si175": [1.18, 2.36, -0.19], "N16": [1.54, 1.74, 1.44], "N12": [-1.62, 1.84, 1.69], "Si197": [-1.72, 2.52, 0.05], "Si192": [1.29, -2.62, -0.39], "O265": [0.82, 0.06, -3.25], "Ga29": [0.05, 2.44, 2.54], "Si199": [-1.67, -3.35, -0.24], "O202": [-2.91, -2.31, -0.39], "O268": [-3.14, 2.1, -0.62], "N28": [-3.16, -0.79, 2.46], "Ga46": [0.04, -0.19, 4.29], "Ga22": [-3.19, 2.49, 2.64], "Ga26": [-3.15, -2.75, 2.47], "O220": [-5.0, -0.95, 0.0], "Si190": [-4.53, -2.46, -0.12], "Ga45": [-3.17, -0.16, 4.34]}, "top, those over 0.1 Å from the start": {"H272": [0.0, 0.0, 0.0], "O270": [-1.51, 0.0, -0.19], "Ga15": [1.52, -0.2, 1.3], "H271": [-1.89, -0.69, -0.74], "O256": [-0.34, 2.23, -0.72], "O229": [2.03, -1.27, -0.14], "O204": [-0.27, -2.49, -0.5]}, "end, those over 0.1 Å from the start": {"H272": [0.0, 0.0, 0.0], "O270": [-1.51, 0.0, -0.19], "Ga15": [1.52, -0.2, 1.3], "H271": [-1.89, -0.69, -0.74], "O256": [-0.34, 2.23, -0.72], "O229": [2.03, -1.27, -0.14], "O204": [-0.27, -2.49, -0.5]}}, "run_times": ["r²SCAN relaxation in our DFT code (269 atoms): 61 s on 16 vCPUs (AMD EPYC).", "r²SCAN single point with a search for lower states in our DFT code, 4 runs (268 to 271 atoms): 144 to 261 s each on 16 vCPUs (AMD EPYC).", "sketches of the reaction's routes from a model of springs: 3 s on 2 vCPUs (AMD EPYC).", "searches for saddles and their ends with a learned potential, and not DFT (271 atoms): 72 s on one shared H100.", "r²SCAN single point in our DFT code, 4 runs (271 atoms): 139 to 204 s each on 16 vCPUs (AMD EPYC 9755, Intel Xeon).", "r²SCAN relaxation of a reaction's end in our DFT code, 9 runs (268 to 271 atoms): 154 to 970 s each on 16 vCPUs (AMD EPYC, AMD EPYC 9755, Intel Xeon).", "r²SCAN elastic band in our DFT code (271 atoms): 1,381 s on 32 vCPUs (AMD EPYC).", "HSE06 relaxation in our DFT code (269 atoms): 459 s on 16 vCPUs (AMD EPYC).", "HSE06 single point with a search for lower states in our DFT code, 2 runs (268 to 269 atoms): 39 to 43 s each on one H200.", "HSE06 relaxation of a reaction's end in our DFT code, 3 runs (271 atoms): 632 to 1,922 s each on 32 vCPUs (Intel Xeon).", "HSE06 elastic band in our DFT code (271 atoms): 206 s on one H100.", "HSE06 single point with a search for lower states in our DFT code, 2 runs (271 atoms): 886 to 892 s each on 32 vCPUs (AMD EPYC).", "HSE06 relaxation of a reaction's end in our DFT code (268 atoms): 22 s on one H200.", "HISS single point with a search for lower states in our DFT code, 2 runs (271 atoms): 1,003 to 1,141 s each on 32 vCPUs (AMD EPYC, Intel Xeon).", "HISS single point with a search for lower states in our DFT code, 2 runs (268 to 269 atoms): 53 to 66 s each on one H200.", "RPBE single point with a search for lower states in our DFT code, 4 runs (268 to 271 atoms): 110 to 439 s each on 16 vCPUs (AMD EPYC, Intel Xeon).", "r²SCAN+rVV10 single point with a search for lower states in our DFT code, 4 runs (268 to 271 atoms): 142 to 464 s each on 16 vCPUs (AMD EPYC, Intel Xeon).", "LC-ωPBE single point with a search for lower states in our DFT code, 2 runs (271 atoms): 2,496 to 3,943 s each on 32 vCPUs (AMD EPYC, Intel Xeon).", "LC-ωPBE single point with a search for lower states in our DFT code, 2 runs (268 to 269 atoms): 85 to 87 s each on one H200.", "r²SCAN displacements of hydrogen in our DFT code, 2 runs (271 atoms): 379 to 1,363 s each on 16 vCPUs (AMD EPYC, Intel Xeon)."]}